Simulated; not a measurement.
{"case": "Te in place of Ge or Si at the interface of NiSi₀.₅Ge₀.₅(010) on Si₀.₅Ge₀.₅(001)", "method": "The results below are calculated by density functional theory, and not measured. Each follows the name of its functional. The learned potential PET-MAD relaxed 297 starting structures. From its lowest, undistorted sites, forms found in other regions and displacements of the best, r²SCAN in our DFT code (PAW, 500 eV, Gaussian smearing of 0.1 eV) relaxed 36 to 0.02 eV/Å on a shifted 3×3 k-mesh, and gave the listed sites' values on 5×5. The slab has a dipole correction. Its two ends are held, at the distance that PET-MAD's relaxation or else the clean cell gave, unless r²SCAN's stress across it was over 0.3 GPa and so reset that. HSE06, also in our DFT code, ran on the whole cell at r²SCAN's structures. Its value is its difference from r²SCAN on 3×3, added to r²SCAN's. Taking that on 2×2 instead moves the energies and shifts that are given by up to 0.07 eV. For 5 of HSE06's sites our DFT code warned that a state with a gap or unpaired electrons might lie lower, which wasn't pursued. Band edges are the bulk crystal's in the same functional, placed in the cell by the potential at its atoms. For the lower density, only each region's lowest site, and any undistorted rival of a distorted one, were relaxed again by r²SCAN in a wider cell, with spin where they had it and values on 3×3. The meshes leave a change of under about 0.03 eV between the densities unresolved. A site has spin only where a moment is given. Nothing has spin–orbit coupling.", "check_against_measurements": "This method failed its check against measurements: r²SCAN missed 14 segregation and partition energies at silicides and germanides by 0.46 eV (root mean square), against 0.28 eV for guessing zero, though nearly all of those rest on one study each and about half weren't at equilibrium. Its shifts at the lowest site missed 22 measured changes in the effective barrier, mostly at unknown densities of dopant, by 0.26 eV, against 0.29 eV for guessing no change, and had the right sign for only 11 of the 15 that were 0.1 eV or more. No measurement tested the segregation energy from the semiconductor's interior, which site is lowest, the barriers themselves, or any value in HSE06 or at the lower density.", "numerical_checks": "In 24 cases at contacts, r²SCAN single points in VASP came within 0.08 eV of our DFT code's for one segregation energy each and any shift, and a finer k-mesh moved those by up to 0.04 eV. A longer search found no lower site for that energy but for a form of Se in Si that only a dense sheet can take. A slab thinner by a fifth moved four dopants' energies at one contact by up to 0.07 eV from the semiconductor's interior and 0.13 eV from the metal's.", "limits": "This is one ordered interface at 0 K, with one dopant atom in each cell. It has no steps, dislocations, vacancies, clusters or second phases, which can dominate a real sample, and nothing tests whether so much of the dopant would dissolve.", "interface": "Calculated figures here are r²SCAN's, unless another method is named. NiSi₀.₅Ge₀.₅ (MnP type, with a = 5.21, b = 3.38 and c = 5.72 Å before straining) is laid with its (010) face on Si₀.₅Ge₀.₅(001), and its [1 0 0] direction along the semiconductor's [1 0 0]. The semiconductor has r²SCAN's own lattice, and the contact is strained to fit it, by +6.4% along that direction and −3.0% across it. This orientation was picked because it fits a small cell, and needn't be the one in which a real film grows. The SiGe is an ordered stand-in for the random alloy, in which every atom has two Si and two Ge neighbours. The contact's Si and Ge are ordered too. The Si₀.₅Ge₀.₅ ends in a plane of 2 Ge and 2 Si. The next plane has 2 Si, and the one over it 4 Ni, 2 Si and 2 Ge. At the interface, 2 Si lie off the contact's own sites, and are counted with it. The bonds from the semiconductor to the contact, up to 1.2 times the sum of the covalent radii, are 4 Si–Ni of 2.39 to 2.43 Å, 2 Ge–Si of 2.46 Å, 2 Ge–Ni of 2.46 Å and 2 Si–Si of 2.36 to 2.37 Å. The slab has 29 Å of the semiconductor under 16 Å of the contact. The contact's far face is held on the strained crystal's sites, and is bare. Hydrogen closes every bond of the semiconductor's far face. The learned potential PET-MAD searched over where each crystal ends and how the two lie, with single atoms of Ni and Si added or removed, and r²SCAN relaxed 10 of its lowest structures. The lowest of those was taken. Short anneals with that potential then found no lower arrangement of the same atoms. The search may have missed a lower structure, and kept only abrupt ones, so any mixing or further reaction of the two crystals is left out. The structure wasn't compared with a measured one.", "definitions": "The segregation energy is that of the cell with Te on the lowest site found at the interface, less that with it on the lowest found in one side's interior, both in place of Ge or Si. It is negative where the dopant prefers the interface, which reaches from about 3.8 Å under the boundary to 4.1 Å over it. The boundary is the height at which Si₀.₅Ge₀.₅, below, meets NiSi₀.₅Ge₀.₅. The energies in sites count from that lowest site at the interface. Every cell is neutral and has one dopant, so in an interior too the dopants form a sheet. Its carriers can pass to the other side, 1 to 2 nm away, so that reference isn't a bulk crystal's at a set Fermi level. The shift is the doped cell's barrier for electrons less the clean cell's, from the electrostatic potential at the deep atoms of each side, so that it includes any band bending in the first 1 to 2 nm. The barrier for holes changes by as much the other way. A barrier lies between the Fermi level and a band edge of bulk Si₀.₅Ge₀.₅, and is negative where the Fermi level is in that band. Te was also tried in place of Ni or as an interstitial, with DFT only where the potential put that near the lowest. Sites that replace different atoms are compared at the chemical potentials that the crystals Si, Ge and Ni₂SiGe set.", "warnings": ["Some of these results are doubtful; see the notes after them."], "dopant_density_in_1e14_per_cm2": 1.62, "segregation_energy_eV": {"from the interior of Si₀.₅Ge₀.₅": {"r2SCAN": null, "HSE06": null}, "from the interior of NiSi₀.₅Ge₀.₅": {"r2SCAN": -0.69, "HSE06": -0.56}}, "electron_barrier_shift_eV": {"r2SCAN": -0.3, "HSE06": -0.38}, "lowest_site_at_the_interface": {"relaxed_in": "r2SCAN", "place": "the first atomic layer of Si₀.₅Ge₀.₅", "sort": "in place of Ge", "height_over_the_boundary_A": -0.5, "neighbours": "2 Si at 2.60 to 2.61 Å, 1 Ni at 2.66 Å and 1 Ge at 2.71 Å", "replaces_atom": 83}, "partition_energy_eV": {"inside NiSi₀.₅Ge₀.₅ less inside Si₀.₅Ge₀.₅": {"r2SCAN": -0.52, "HSE06": -0.63}}, "barriers_eV": {"r2SCAN": {"clean": {"for electrons": 0.54, "for holes": 0.06}, "doped": {"for electrons": 0.24, "for holes": 0.36}}, "HSE06": {"clean": {"for electrons": 0.73, "for holes": 0.19}, "doped": {"for electrons": 0.35, "for holes": 0.57}}}, "at_a_lower_density_in_r2SCAN": {"dopant_density_in_1e14_per_cm2": 0.81, "segregation_energy_eV": {"from the interior of Si₀.₅Ge₀.₅": -1.55, "from the interior of NiSi₀.₅Ge₀.₅": -0.79}, "electron_barrier_shift_eV": -0.18, "neighbours_at_the_interface": "2 Si at 2.59 to 2.61 Å, 1 Ni at 2.68 Å and 1 Ge at 2.71 Å"}, "sites": [{"relaxed_in": "r2SCAN", "place": "the interior of Si₀.₅Ge₀.₅", "sort": "in place of Ge", "height_over_the_boundary_A": -15.7, "neighbours": "1 Si at 2.54 Å and 1 Ge at 2.63 Å", "replaces_atom": 46, "an_atom_beside_it_bonds_to_one_beside_its_copy_in_the_next_cell": true, "largest_move_of_another_atom_A": 0.8, "counts_as_the_interface": false, "energy_eV": {"r2SCAN": 1.24}, "raises_the_upper_ends_levels_against_the_lowers_by_eV": {"r2SCAN": 0.1}}, {"relaxed_in": "r2SCAN", "place": "the interior of Si₀.₅Ge₀.₅", "sort": "in place of Si", "height_over_the_boundary_A": -15.6, "neighbours": "1 Si at 2.52 Å and 1 Ge at 2.61 Å", "replaces_atom": 44, "an_atom_beside_it_bonds_to_one_beside_its_copy_in_the_next_cell": true, "largest_move_of_another_atom_A": 0.8, "counts_as_the_interface": false, "energy_eV": {"r2SCAN": 1.21, "HSE06": 1.18}}, {"relaxed_in": "r2SCAN", "place": "the seventh atomic layer of Si₀.₅Ge₀.₅", "sort": "in place of Si", "height_over_the_boundary_A": -8.8, "neighbours": "1 Si at 2.53 Å and 1 Ge at 2.62 Å", "replaces_atom": 55, "an_atom_beside_it_bonds_to_one_beside_its_copy_in_the_next_cell": true, "largest_move_of_another_atom_A": 0.8, "counts_as_the_interface": false, "energy_eV": {"r2SCAN": 1.19}}, {"relaxed_in": "r2SCAN", "place": "the third atomic layer of Si₀.₅Ge₀.₅", "sort": "in place of Ge", "height_over_the_boundary_A": -3.1, "neighbours": "2 Si at 2.58 to 3.00 Å and 2 Ge at 2.69 to 2.77 Å", "replaces_atom": 81, "largest_move_of_another_atom_A": 0.6, "counts_as_the_interface": true, "energy_eV": {"r2SCAN": 0.54, "HSE06": 0.49}, "electron_barrier_shift_eV": {"r2SCAN": -0.56, "HSE06": -0.73}}, {"relaxed_in": "r2SCAN", "place": "the second atomic layer of Si₀.₅Ge₀.₅", "sort": "in place of Si", "height_over_the_boundary_A": -1.9, "neighbours": "2 Si at 2.57 to 2.74 Å and 2 Ge at 2.66 to 3.10 Å", "replaces_atom": 80, "largest_move_of_another_atom_A": 0.6, "counts_as_the_interface": true, "energy_eV": {"r2SCAN": 0.1, "HSE06": 0.03}, "electron_barrier_shift_eV": {"r2SCAN": -0.44, "HSE06": -0.52}}, {"relaxed_in": "r2SCAN", "place": "the second atomic layer of Si₀.₅Ge₀.₅", "sort": "in place of Ge", "height_over_the_boundary_A": -1.8, "neighbours": "2 Si at 2.57 to 2.80 Å and 2 Ge at 2.65 to 3.16 Å", "replaces_atom": 82, "largest_move_of_another_atom_A": 0.8, "counts_as_the_interface": true, "energy_eV": {"r2SCAN": 0.11}, "electron_barrier_shift_eV": {"r2SCAN": -0.4}}, {"relaxed_in": "r2SCAN", "place": "the first atomic layer of Si₀.₅Ge₀.₅", "sort": "in place of Si", "height_over_the_boundary_A": -0.6, "neighbours": "2 Si at 2.56 to 2.61 Å, 2 Ni at 2.73 to 3.03 Å and 1 Ge at 2.74 Å", "replaces_atom": 94, "counts_as_the_interface": true, "energy_eV": {"r2SCAN": 0.28}, "electron_barrier_shift_eV": {"r2SCAN": -0.23}}, {"relaxed_in": "r2SCAN", "place": "the first atomic layer of Si₀.₅Ge₀.₅", "sort": "in place of Ge", "height_over_the_boundary_A": -0.5, "neighbours": "2 Si at 2.60 to 2.61 Å, 1 Ni at 2.66 Å and 1 Ge at 2.71 Å", "replaces_atom": 83, "counts_as_the_interface": true, "energy_eV": {"r2SCAN": 0.0, "HSE06": 0.0}, "electron_barrier_shift_eV": {"r2SCAN": -0.3, "HSE06": -0.38}}, {"relaxed_in": "r2SCAN", "place": "the interior of NiSi₀.₅Ge₀.₅", "sort": "in place of Ge", "height_over_the_boundary_A": 8.2, "neighbours": "6 Ni at 2.44 to 2.56 Å", "replaces_atom": 138, "counts_as_the_interface": false, "energy_eV": {"r2SCAN": 0.69}}, {"relaxed_in": "r2SCAN", "place": "the interior of NiSi₀.₅Ge₀.₅", "sort": "in place of Ge", "height_over_the_boundary_A": 9.9, "neighbours": "6 Ni at 2.44 to 2.57 Å", "replaces_atom": 136, "counts_as_the_interface": false, "energy_eV": {"r2SCAN": 0.69, "HSE06": 0.56}}], "change_in_an_electrons_potential_energy": {"about": "In r²SCAN, with the dopant on that lowest site: the median over the other atoms in slices of 4 Å, against the deep atoms of Si₀.₅Ge₀.₅.", "height_over_the_boundary_A": [-29, -25, -22, -19, -14, -10, -6, -2, 2, 6, 10, 14, 16], "eV": [0.0, 0.0, 0.0, 0.0, 0.0, -0.01, -0.02, -0.03, 0.3, 0.3, 0.3, 0.3, 0.3]}, "why_null": ["For r²SCAN's segregation energy from Si₀.₅Ge₀.₅ and HSE06's segregation energy from Si₀.₅Ge₀.₅: a site's form may exist only in a dense sheet, and no wider cell bore it out."], "structures": {"about": "Cartesian positions in Å, both relaxed in r²SCAN. The doped one has the lowest site at the interface, and began from PET-MAD's relaxed structure. Atoms count from 1.", "cell": [[5.5488, 5.5488, 0.0], [-5.5488, 5.5488, 0.0], [0.0, 0.0, 60.2938]], "boundary_z": 37.36, "held_atoms": [1, 2, 3, 5, 17, 18, 19, 21, 33, 34, 35, 36, 37, 38, 39, 40, 147, 148, 149, 150, 151, 152, 153, 154, 171, 172, 173, 174, 175, 176, 177, 178], "clean": ["Si -1.590 3.885 7.855", "Ge 1.138 6.714 7.809", "Si -0.009 8.303 9.163", "Si -1.347 6.919 10.535", "Ge -2.717 5.565 9.111", "Ge -4.166 4.169 10.511", "Si -0.037 11.057 11.913", "Si -1.368 9.674 13.301", "Ge -2.756 8.297 11.906", "Ge 1.344 1.359 13.294", "Si -0.036 2.744 14.689", "Si 4.181 6.907 16.076", "Ge 2.797 5.523 14.682", "Ge 1.349 4.136 16.073", "Si -0.036 5.521 17.464", "Ge -2.752 2.748 17.463", "Si -1.590 9.435 7.854", "Ge 1.139 1.164 7.810", "Si -0.009 2.753 9.164", "Si -1.348 1.370 10.536", "Ge 2.831 5.565 9.110", "Ge 1.383 4.169 10.510", "Si -0.037 5.508 11.912", "Si -1.368 4.126 13.301", "Ge 2.793 8.297 11.907", "Ge 1.344 6.908 13.294", "Si -0.036 8.292 14.689", "Si -1.368 6.907 16.076", "Ge -2.752 5.523 14.682", "Ge 1.349 9.684 16.073", "Si 5.512 5.521 17.464", "Ge -2.752 8.297 17.463", "H -2.657 2.882 7.624", "H -1.137 4.275 6.495", "H 0.102 5.608 7.579", "H 1.543 7.179 6.412", "H -2.655 8.431 7.624", "H -1.137 9.824 6.493", "H -5.445 5.607 7.578", "H 1.546 1.631 6.413", "Si -1.367 4.136 18.853", "Ge 1.347 6.911 18.852", "Si -0.037 8.299 20.242", "Si -1.368 6.912 21.629", "Ge -2.753 5.524 20.241", "Ge 1.348 9.687 21.631", "Si 5.511 5.527 23.019", "Si -1.368 9.689 24.408", "Ge -2.752 8.299 23.020", "Ge 1.347 1.365 24.409", "Si -0.036 2.755 25.797", "Si -1.370 1.367 27.179", "Ge 2.793 5.524 25.797", "Ge 1.348 4.139 27.194", "Si -0.043 5.535 28.571", "Ge -2.749 2.747 28.579", "Si -1.367 9.684 18.853", "Ge 1.347 1.362 18.852", "Si -0.037 2.750 20.242", "Si -1.368 1.363 21.629", "Ge 2.796 5.524 20.241", "Ge 1.348 4.138 21.631", "Si -0.038 5.527 23.019", "Si -1.368 4.140 24.408", "Ge -2.752 2.750 23.020", "Ge 1.347 6.914 24.409", "Si -0.036 8.304 25.797", "Si -1.370 6.916 27.179", "Ge -2.756 5.525 25.797", "Ge 1.348 9.688 27.194", "Si 5.505 5.535 28.571", "Ge -2.749 8.296 28.579", "Si -1.367 4.146 29.961", "Ge 1.342 6.914 29.967", "Si -0.027 8.324 31.353", "Si -1.376 6.922 32.689", "Ge -2.772 5.510 31.353", "Ge 1.355 9.680 32.797", "Si 5.473 5.579 34.106", "Si -1.346 9.719 35.506", "Ge -2.712 8.254 34.162", "Ge 1.330 1.344 35.553", "Ge 2.514 5.207 36.939", "Si -1.367 9.695 29.961", "Ge 1.342 1.365 29.967", "Si -0.027 2.775 31.354", "Si -1.376 1.373 32.690", "Ge 2.777 5.510 31.353", "Ge 1.355 4.131 32.797", "Si -0.076 5.579 34.106", "Si -1.345 4.170 35.506", "Ge -2.712 2.705 34.162", "Ge 1.329 6.893 35.553", "Si 0.126 8.510 36.950", "Ge -3.035 5.207 36.939", "Ni 1.538 3.788 38.689", "Ni -1.284 6.700 40.695", "Ni 1.530 6.017 40.665", "Ni -1.062 8.659 39.070", "Si -2.990 7.413 39.230", "Ge 3.211 4.427 40.534", "Si 0.555 8.156 40.624", "Ge -0.123 5.308 39.091", "Ni 1.555 3.832 42.319", "Ni -1.299 6.717 43.904", "Ni 1.560 6.010 43.958", "Ni -1.167 8.699 42.245", "Si -2.988 7.287 42.316", "Ge 3.292 4.428 43.939", "Si 0.515 8.112 43.940", "Ge -0.180 5.383 42.304", "Ni 1.538 9.337 38.689", "Ni 4.265 6.700 40.695", "Ni -4.019 6.016 40.665", "Ni -1.062 3.110 39.070", "Si 2.559 7.413 39.230", "Ge -2.337 4.427 40.534", "Si 0.555 2.607 40.624", "Ge -0.123 10.857 39.092", "Ni 1.555 9.380 42.319", "Ni 4.250 6.717 43.904", "Ni -3.989 6.010 43.958", "Ni -1.167 3.150 42.245", "Si 2.561 7.287 42.317", "Ge -2.257 4.428 43.939", "Si 0.515 2.564 43.940", "Ge 5.369 5.383 42.304", "Si 0.126 2.961 36.950", "Si -1.284 6.764 37.699", "Si 4.265 6.764 37.699", "Ni 1.523 3.834 45.580", "Ni -1.302 6.710 47.252", "Ni 1.559 6.010 47.202", "Ni -1.153 8.676 45.592", "Si -2.967 7.288 45.583", "Ge 3.282 4.439 47.228", "Si 0.526 8.109 47.226", "Ge -0.205 5.415 45.582", "Ni 1.542 3.829 48.861", "Ni -1.299 6.710 50.478", "Ni 1.558 6.006 50.496", "Ni -1.157 8.685 48.873", "Si -2.993 7.278 48.860", "Ge 3.280 4.440 50.534", "Si 0.532 8.105 50.523", "Ge -0.179 5.393 48.862", "Ni 1.543 3.827 52.151", "Ni -1.289 6.707 53.794", "Ni 1.575 6.005 53.794", "Ni -1.142 8.674 52.151", "Si -2.969 7.275 52.151", "Ge 3.293 4.431 53.794", "Si 0.537 8.106 53.794", "Ge -0.176 5.402 52.151", "Ni 1.523 9.382 45.580", "Ni 4.247 6.710 47.252", "Ni -3.990 6.010 47.202", "Ni -1.153 3.127 45.592", "Si 2.582 7.288 45.583", "Ge -2.267 4.439 47.228", "Si 0.526 2.560 47.226", "Ge 5.344 5.415 45.582", "Ni 1.542 9.377 48.861", "Ni 4.250 6.710 50.478", "Ni -3.991 6.006 50.496", "Ni -1.157 3.136 48.873", "Si 2.555 7.278 48.860", "Ge -2.269 4.440 50.534", "Si 0.532 2.556 50.523", "Ge 5.370 5.393 48.862", "Ni 1.543 9.376 52.151", "Ni 4.260 6.707 53.794", "Ni -3.974 6.005 53.794", "Ni -1.142 3.126 52.151", "Si 2.580 7.275 52.151", "Ge -2.255 4.431 53.794", "Si 0.537 2.557 53.794", "Ge 5.373 5.402 52.151"], "doped": ["Si -1.590 3.885 7.703", "Ge 1.138 6.714 7.657", "Si -0.009 8.303 9.011", "Si -1.343 6.914 10.383", "Ge -2.717 5.565 8.959", "Ge -4.162 4.164 10.358", "Si -0.033 11.048 11.760", "Si -1.361 9.661 13.148", "Ge -2.752 8.288 11.754", "Ge 1.351 1.346 13.142", "Si -0.030 2.727 14.537", "Si 4.190 6.886 15.924", "Ge 2.803 5.506 14.530", "Ge 1.359 4.115 15.920", "Si -0.027 5.498 17.311", "Ge -2.743 2.725 17.311", "Si -1.590 9.435 7.701", "Ge 1.139 1.164 7.657", "Si -0.009 2.753 9.011", "Si -1.343 1.364 10.383", "Ge 2.831 5.565 8.958", "Ge 1.387 4.164 10.358", "Si -0.033 5.499 11.760", "Si -1.361 4.112 13.148", "Ge 2.796 8.288 11.754", "Ge 1.351 6.895 13.141", "Si -0.030 8.276 14.537", "Si -1.359 6.886 15.924", "Ge -2.746 5.506 14.530", "Ge 1.359 9.664 15.921", "Si 5.521 5.498 17.312", "Ge -2.743 8.274 17.311", "H -2.657 2.882 7.472", "H -1.137 4.275 6.343", "H 0.102 5.608 7.427", "H 1.543 7.179 6.259", "H -2.655 8.431 7.471", "H -1.137 9.824 6.341", "H -5.445 5.607 7.426", "H 1.546 1.631 6.261", "Si -1.355 4.108 18.701", "Ge 1.360 6.883 18.700", "Si -0.024 8.268 20.090", "Si -1.353 6.877 21.478", "Ge -2.740 5.494 20.088", "Ge 1.364 9.652 21.478", "Si 5.528 5.489 22.867", "Si -1.348 9.646 24.255", "Ge -2.736 8.261 22.869", "Ge 1.365 1.323 24.258", "Si -0.018 2.711 25.647", "Si -1.350 1.316 27.027", "Ge 2.813 5.481 25.640", "Ge 1.371 4.095 27.037", "Si -0.017 5.484 28.420", "Ge -2.727 2.691 28.429", "Si -1.355 9.657 18.701", "Ge 1.360 1.335 18.700", "Si -0.024 2.719 20.090", "Si -1.353 1.329 21.478", "Ge 2.808 5.494 20.090", "Ge 1.363 4.103 21.480", "Si -0.023 5.489 22.868", "Si -1.351 4.099 24.258", "Ge -2.737 2.715 22.868", "Ge 1.365 6.874 24.256", "Si -0.016 8.261 25.647", "Si -1.347 6.870 27.031", "Ge -2.737 5.482 25.650", "Ge 1.369 9.641 27.047", "Si 5.524 5.485 28.424", "Ge -2.727 8.253 28.425", "Si -1.335 4.084 29.803", "Ge 1.365 6.860 29.823", "Si -0.011 8.262 31.209", "Si -1.363 6.842 32.533", "Ge -2.745 5.452 31.171", "Ge 1.385 9.636 32.623", "Si 5.543 5.542 33.960", "Si -1.178 9.523 35.261", "Ge -2.711 8.145 34.014", "Ge 1.343 1.287 35.481", "Te 2.539 5.106 36.730", "Si -1.347 9.643 29.818", "Ge 1.363 1.321 29.809", "Si 0.003 2.721 31.213", "Si -1.345 1.317 32.552", "Ge 2.802 5.459 31.216", "Ge 1.387 4.076 32.666", "Si -0.080 5.495 33.971", "Si -1.349 4.133 35.431", "Ge -2.655 2.704 33.997", "Ge 1.238 7.009 35.305", "Si 0.153 8.472 36.949", "Ge -3.010 5.176 36.887", "Ni 1.422 3.686 38.685", "Ni -1.281 6.724 40.695", "Ni 1.541 6.046 40.665", "Ni -1.062 8.651 39.048", "Si -2.995 7.405 39.218", "Ge 3.179 4.410 40.513", "Si 0.553 8.183 40.625", "Ge -0.116 5.351 39.105", "Ni 1.547 3.838 42.307", "Ni -1.306 6.732 43.896", "Ni 1.554 6.024 43.961", "Ni -1.181 8.715 42.245", "Si -3.002 7.287 42.304", "Ge 3.280 4.437 43.938", "Si 0.509 8.131 43.943", "Ge -0.177 5.399 42.304", "Ni 1.505 9.371 38.625", "Ni 4.250 6.722 40.730", "Ni -4.045 6.020 40.642", "Ni -1.072 3.161 39.086", "Si 2.529 7.482 39.251", "Ge -2.356 4.438 40.544", "Si 0.531 2.603 40.636", "Ge -0.174 10.854 39.103", "Ni 1.544 9.400 42.319", "Ni 4.244 6.729 43.898", "Ni -3.996 6.023 43.965", "Ni -1.163 3.176 42.274", "Si 2.553 7.312 42.325", "Ge -2.271 4.448 43.946", "Si 0.517 2.580 43.940", "Ge 5.361 5.388 42.313", "Si 0.078 2.868 36.869", "Si -1.295 6.751 37.669", "Si 4.216 6.799 37.771", "Ni 1.521 3.845 45.590", "Ni -1.306 6.718 47.255", "Ni 1.556 6.017 47.202", "Ni -1.158 8.686 45.593", "Si -2.970 7.298 45.585", "Ge 3.282 4.446 47.230", "Si 0.518 8.113 47.230", "Ge -0.210 5.429 45.579", "Ni 1.539 3.835 48.857", "Ni -1.300 6.713 50.480", "Ni 1.557 6.010 50.496", "Ni -1.161 8.691 48.881", "Si -2.997 7.285 48.863", "Ge 3.276 4.444 50.537", "Si 0.532 8.110 50.521", "Ge -0.181 5.399 48.863", "Ni 1.543 3.827 52.151", "Ni -1.289 6.707 53.794", "Ni 1.575 6.005 53.794", "Ni -1.142 8.674 52.151", "Si -2.969 7.275 52.151", "Ge 3.293 4.431 53.794", "Si 0.537 8.106 53.794", "Ge -0.176 5.402 52.151", "Ni 1.515 9.393 45.601", "Ni 4.243 6.721 47.252", "Ni -3.993 6.019 47.206", "Ni -1.157 3.138 45.584", "Si 2.579 7.298 45.584", "Ge -2.266 4.446 47.227", "Si 0.520 2.567 47.226", "Ge 5.334 5.424 45.582", "Ni 1.539 9.383 48.855", "Ni 4.249 6.713 50.479", "Ni -3.992 6.009 50.494", "Ni -1.161 3.142 48.878", "Si 2.553 7.283 48.861", "Ge -2.271 4.443 50.535", "Si 0.531 2.561 50.521", "Ge 5.367 5.400 48.861", "Ni 1.543 9.376 52.151", "Ni 4.260 6.707 53.794", "Ni -3.974 6.005 53.794", "Ni -1.142 3.126 52.151", "Si 2.580 7.275 52.151", "Ge -2.255 4.431 53.794", "Si 0.537 2.557 53.794", "Ge 5.373 5.402 52.151"]}, "notes_on_the_results": {"warnings": ["In r²SCAN a site in the second atomic layer of Si₀.₅Ge₀.₅ is only 0.10 eV over the interface's lowest and gives a shift of −0.44 eV, so the shift hangs on which is taken.", "On some of the other sites r²SCAN's Fermi level reaches a band edge, which limits their shifts.", "On one or more of the main sites, an atom beside Te bonds to one beside its copy in the next cell. A lone dopant may not be able to take that form, so any values at the lower density are the better guide."]}, "run_times": ["r²SCAN relaxation in our DFT code, 57 runs (178 to 179 atoms): 295 to 1,563 s each on 16 vCPUs (AMD EPYC).", "search of the dopant's sites with the learned potential PET-MAD (178 atoms): 988 s on 16 vCPUs (AMD EPYC).", "r²SCAN single point in our DFT code, 26 runs (2 to 178 atoms): 5 to 666 s each on 16 vCPUs (AMD EPYC).", "r²SCAN single point in our DFT code, 8 runs (178 to 356 atoms): 277 to 948 s each on 32 vCPUs (AMD EPYC).", "HSE06 single point in our DFT code, 6 runs (178 atoms): 511 to 748 s each on 60 vCPUs (Intel Xeon).", "HSE06 single point in our DFT code, 2 runs (2 atoms): 6 to 7 s each on 16 vCPUs (AMD EPYC).", "HSE06 single point in our DFT code, 6 runs (178 atoms): 235 to 335 s each on 32 vCPUs (AMD EPYC).", "r²SCAN relaxation in our DFT code, 6 runs (356 atoms): 300 to 1,107 s each on 32 vCPUs (AMD EPYC).", "r²SCAN band edges of a bulk crystal in our DFT code, 2 runs (4 atoms): 8 to 9 s each on 16 vCPUs (AMD EPYC).", "HSE06 band edges of a bulk crystal in our DFT code (4 atoms): 20 s on 16 vCPUs (AMD EPYC)."]}